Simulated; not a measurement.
{"formula": "Ba3Ta2S7", "space_group": "I4/mmm", "property": "plasma frequency and Fermi velocity", "method": {"name": "r²SCAN+rVV10", "program": "The DFT code and BoltzTraP2 26.3.1", "known_error": "In our tests on 28 metals, its plasma frequencies missed the measured ones by 13% in the median and were mostly too high, most of all in the magnets Fe and FeSn, at 1.7 and 2.6 times the measured."}, "notes": ["BoltzTraP2 interpolated the bands from 198 irreducible k-points. The sums over the Fermi surface are at 300 K, without spin–orbit coupling. The plasma frequency is Drude's, unscreened. All electrons are taken to have one mean free path λ, which isn't calculated. Correlations that make electrons heavier are left out."], "structure": {"cell": {"a": 4.808, "c": 25.351}, "sites": [["Ba", "2a", 0, 0, 0], ["Ba", "4e", 0, 0, 0.1832], ["Ta", "4e", 0, 0, 0.4044], ["S", "2b", 0, 0, 0.5], ["S", "4e", 0, 0, 0.3048], ["S", "8g", 0, 0.5, 0.0954]], "relaxed_in": "r²SCAN+rVV10", "starting_structure": "a calculated one from the Alexandria database"}, "values": {"plasma_frequency_eV": 3.16, "rms_fermi_velocity_1e5_m_per_s": 6.79, "resistivity_times_mean_free_path_1e-16_ohm_m2": 34.2, "lowest_plasma_frequency_eV": 0.47, "highest_plasma_frequency_eV": 3.85, "resistivity_times_mean_free_path_along_best_axis_1e-16_ohm_m2": 23.0, "resistivity_times_mean_free_path_along_worst_axis_1e-16_ohm_m2": null}, "ground_state": {"method": "r²SCAN+rVV10", "program": "dft", "energy_above_hull_meV_per_atom": 30, "magnetic_order": "none"}, "notes_on_the_results": {"notes": ["The plasma frequency is 3.85 eV in the ab plane and 0.47 along c, with a root mean square of 3.16. On their own k-mesh, these sums have 0.20 states per eV and atom at the Fermi level.", "The resistivity times λ is 23.0 × 10⁻¹⁶ Ω m² in the ab plane and 1300 along c, with a harmonic mean of 34.2. A product of over 999 isn't given as a value, since it is only rough, and the k-mesh's noise can make it far too low."]}, "run_times": {"this_property": ["r²SCAN+rVV10 single point with band energies, 5 runs (12 atoms, 144 k-points): from 9 s (bands at 35 k-points) to 28 s (bands at 320 k-points) on 16 vCPUs (AMD EPYC), summing to 82 s.", "BoltzTraP2, band interpolation and Boltzmann transport, 3 runs (12 atoms, 4 bands): from 3 s (87 irreducible k-points) to 4 s (35 irreducible k-points) on 4 vCPUs (AMD EPYC), summing to 10 s.", "Together these used 23 vCPU-minutes."]}}